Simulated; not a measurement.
{"formula": "Ni(IO3)2", "space_group": "P2_1", "property": "effective masses", "method": {"name": "r²SCAN without spin–orbit coupling or phonons, as the bare bands' conductivity masses, averaged over each edge's carriers at 300 K", "program": "The DFT code and BoltzTraP2 26.3.1"}, "notes": ["A carrier's mass is the harmonic mean over directions.", "The distance to the next band is the least at one k-point, among the states within 0.1 eV of the edge.", "Spin–orbit coupling on its heavy atoms can change the masses markedly.", "The moments are held in their order, which a real crystal may have lost at 300 K. Another order, even of nearly the same energy, can halve or double a heavy mass.", "The remaining notes are on the crystal's structure and ground state.", "r²SCAN can choose the wrong magnetic order, or give one to a crystal that really has none."], "caution": "Some of these results are doubtful; see the notes after them.", "values": {"electron_mass_mₑ": 7.9, "electron_masses_by_direction_mₑ": {"at 2° from a": 4.3, "along b": 8.6, "at 2° from the normal to the ab plane": 34}, "electron_density_of_states_mass_mₑ": 9.8, "effective_density_of_conduction_states_at_300_K_per_cm3": 7.7e+20, "distance_to_the_next_conduction_band_of_its_spin_eV": 0.0, "hole_mass_mₑ": 20, "hole_masses_by_direction_mₑ": {"at 4° from the normal to the bc plane": 14, "along b": 16, "at 4° from c": 46}, "hole_density_of_states_mass_mₑ": 14, "effective_density_of_valence_states_at_300_K_per_cm3": 1.3e+21, "distance_to_the_next_valence_band_of_its_spin_eV": 0.0}, "structure": {"cell": {"a": 5.424, "b": 5.169, "c": 9.317, "beta": 90.19}, "sites": [["Ni", "2a", 0.2328, 0, 0.2458], ["I", "2a", 0.2612, 0.4258, 0.5682], ["I", "2a", 0.2693, 0.9056, 0.9004], ["O", "2a", 0.0182, 0.7621, 0.3708], ["O", "2a", 0.0891, 0.7067, 0.7764], ["O", "2a", 0.1519, 0.7804, 0.0697], ["O", "2a", 0.3375, 0.2061, 0.4214], ["O", "2a", 0.4432, 0.2208, 0.1048], ["O", "2a", 0.4718, 0.2784, 0.6982]], "relaxed_in": "r²SCAN", "starting_structure": "a calculated one from the Alexandria database"}, "ground_state": {"method": "r²SCAN", "program": "dft", "energy_above_hull_meV_per_atom": 0, "magnetic_order": "antiferromagnetic"}, "notes_on_the_results": {"notes": ["The magnetic cell is twice as large as the crystal's primitive cell. That folds the bands, so the next band can be the same one, brought from another wavevector.", "The remaining notes are on the crystal's structure and ground state.", "Without a U, the gap in r²SCAN of a compound with moments on an open d shell can be several times too narrow."], "on_the_method": {"known_error": "We have no test on magnets or on bands as narrow as its electrons' and holes', whose masses depend strongly on the functional, and whose real carriers often hop as small polarons."}}, "run_times": {"this_property": ["r²SCAN single point with band energies, 8 runs (36 atoms, 72 k-points, spin-polarised): from 42 s (bands at 2 k-points) to 8.7 min (bands at 208 k-points) on 16 vCPUs (Intel Xeon), summing to 39 min.", "BoltzTraP2, band interpolation and Boltzmann transport (36 atoms, 30 bands, 415 irreducible k-points): 7 s on 4 vCPUs (AMD EPYC).", "Together these used 11 vCPU-hours."]}}